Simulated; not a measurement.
{"formula": "BaSrSb", "space_group": "P4/nmm", "property": "relaxed structure and formation energy", "method": {"name": "r²SCAN+rVV10", "program": "dft", "known_error": "On compounds with a large volume per atom in our tests, it missed measured formation enthalpies by 0.06 eV per atom and volumes by 1.7% on average. Its competing phases and elements may have used any of our builds. Put on one zero, their energies agreed within 0.13 meV per atom in nine of ten, but about one magnetic run in fifty ended in another state."}, "notes": ["A learned potential took the relaxation's first steps, and DFT finished it. No distortion of lower symmetry was looked for, except any that an order of spins or orbitals brings, so the crystal may be unstable against one.", "The values with spin–orbit coupling rest on a further run, with no atom moved and the spins started along c. All the others leave it out.", "The hull is built from a list of measured and predicted phases of these elements, in the same method. Most of those were relaxed by a learned potential and then loosely by DFT, which in a few left the potential's cell as it was.", "The formation energy is relative to bcc Ba, fcc Sr (ferromagnetic in r²SCAN+rVV10, unlike the real metal; the moments lower that metal by about 8 meV per Sr atom) and rhombohedral Sb."], "caution": "Some of these results are doubtful; see the notes after them.", "values": {"formation_energy_eV_per_atom": -1.069, "energy_above_hull_meV_per_atom": 51, "cohesive_energy_eV_per_atom": 3.39, "band_gap_eV": 0.0, "states_at_fermi_level_per_eV_per_atom": 0.1, "unenhanced_sommerfeld_coefficient_mJ_per_K2_per_mol_of_atoms": 0.24, "density_g_per_cm3": 4.79, "volume_Å3_per_atom": 40.09, "magnetic_order": "antiferromagnetic", "kind_of_order_is_decided_in_this_method": false, "net_moment_μB_per_formula_unit": 0.0, "formation_energy_with_spin_orbit_eV_per_atom": -1.07, "band_gap_with_spin_orbit_eV": 0.0, "states_at_fermi_level_with_spin_orbit_per_eV_per_atom": 0.1, "dimensions_of_bonding": 3, "is_polar": false, "nearest_neighbours_Å": {"Sr–Sb": 3.5, "Ba–Sb": 3.63}, "neighbours": {"Ba": "5 Sb (1 at 3.63 and 4 at 3.70 Å), 4 Sr at 4.19 Å and 4 Ba at 4.49 Å", "Sr": "4 Sb at 3.50 Å, 4 Sr at 3.58 Å and 4 Ba at 4.19 Å", "Sb": "4 Sr at 3.50 Å and 5 Ba (1 at 3.63 and 4 at 3.70 Å)"}, "lowest_mixture_of_other_formulas": [{"formula": "Ba5Sb3", "space_group": "P6_3/mcm", "share_of_atoms": 0.523, "formation_energy_eV_per_atom": -1.262, "structure_is_from": "the Materials Project"}, {"formula": "Sr5Sb3", "space_group": "P6_3/mcm", "share_of_atoms": 0.365, "formation_energy_eV_per_atom": -1.224, "structure_is_from": "the Materials Project"}, {"formula": "BaSr17", "space_group": "C2/m", "share_of_atoms": 0.111, "formation_energy_eV_per_atom": -0.011, "structure_is_by_analogy": true}], "energy_above_that_mixture_meV_per_atom": 41}, "structure": {"origin_choice": 2, "cell": {"a": 5.062, "c": 9.386}, "sites": [["Ba", "2c", 0.25, 0.25, 0.356], ["Sr", "2a", 0.75, 0.25, 0], ["Sb", "2c", 0.25, 0.25, 0.7424]], "relaxed_in": "r²SCAN+rVV10", "before_relaxation": {"source": "a calculated one from the Alexandria database", "space_group": "P4/nmm", "origin_choice": 2, "cell": {"a": 5.129, "c": 9.401}, "sites": [["Ba", "2c", 0.25, 0.25, 0.3579], ["Sr", "2a", 0.75, 0.25, 0], ["Sb", "2c", 0.25, 0.25, 0.746]]}}, "notes_on_the_results": {"notes": ["The states at the Fermi level are averaged over about 0.1 eV. Its bands overlap so little that this average may be what gives it most of them, so they and the Sommerfeld coefficient are only rough.", "The crystal lies 51 meV per atom above another structure of this formula, one from our own calculations in space group I4/mmm. That structure has a formation energy of −1.120 eV per atom and 40.3 Å³ per atom, and is listed with 6 atoms in its primitive cell. On its own mesh of k-points, that structure's gap is zero in r²SCAN+rVV10.", "The magnetic order is undecided, since the lowest states are too close to rank with confidence. DFT often gives a metal weak moments that the real one lacks, so this one's may not be real.", "It has no gap, as the valence and conduction bands overlap, by at least 0.11 eV.", "With spin–orbit coupling it has no gap, as the valence and conduction bands overlap by at least 0.11 eV. Without it there is none, as they overlap by at least 0.11 eV. The two overlaps come from different k-points, so a change in them needn't all be the coupling's.", "Its bands, in r²SCAN+rVV10, touch or overlap only slightly, and that functional can close a real gap."]}, "run_times": {"relaxation_and_ground_state": ["The learned potential PET-MAD, first guess at the structure, which DFT may not use (6 atoms): 17 s on 4 vCPUs (AMD EPYC).", "r²SCAN+rVV10 single point, 5 runs (6 atoms): from 9 s (192 k-points, light settings) to 22 s (192 k-points, spin-polarised, light settings) on 4 vCPUs (AMD EPYC), summing to 72 s.", "r²SCAN+rVV10 single point, 7 runs (spin-polarised, light settings): from 8 s (12 atoms, 128 k-points) to 20 s (24 atoms, 64 k-points) on 16 vCPUs (AMD EPYC), summing to 93 s.", "r²SCAN+rVV10 relaxation, 4 runs (spin-polarised): from 13 s (6 atoms, 150 k-points, 7 steps) to 18 s (6 atoms, 392 k-points, 5 steps) on 16 vCPUs (AMD EPYC), summing to 64 s.", "r²SCAN+rVV10 single point with band energies, 3 runs (12 atoms, 196 k-points, spin-polarised): from 9 s (bands at 10 k-points) to 22 s (bands at 78 k-points) on 16 vCPUs (AMD EPYC), summing to 48 s.", "r²SCAN+rVV10 single point with density of states (12 atoms, 36 k-points, 288-point k-mesh for the density of states, spin-polarised): 15 s on 16 vCPUs (AMD EPYC).", "r²SCAN+rVV10+SOC single point with density of states (12 atoms, 36 k-points, 288-point k-mesh for the density of states): 51 s on 16 vCPUs (AMD EPYC).", "r²SCAN+rVV10+SOC single point with band energies (12 atoms, 36 k-points, bands at 12 k-points): 22 s on 16 vCPUs (AMD EPYC).", "Together these used 84 vCPU-minutes."]}}